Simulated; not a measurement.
{"formula": "Sr2TiTaO6", "space_group": "P4/mmm", "property": "electric field gradients and quadrupole couplings", "method": {"name": "r²SCAN+U (U = 1.4 eV on Ti)", "program": "dft", "known_error": "In our tests on 74 crystals, none a known magnet or with a U, 83 quadrupole couplings lay typically 10% from the measured ones, but small ones can be far off, and in four salts with nearly degenerate d orbitals Fe's Mössbauer splittings were mostly 1.6 to 3 times too large."}, "notes": ["The gradients are for atoms at rest. Vzz is the tensor's principal value of largest size. A coupling is the size of eQVzz/h, for the isotope's tabulated quadrupole moment Q (Stone, IAEA, INDC(NDS)-0833, 2021). A site's number counts its element's sites in the structure's order.", "Spin–orbit coupling is left out, which can move the gradients at and beside Ta. In our tests it moved some heavy elements' by next to nothing, and Bi's in Bi₂Se₃ by over half.", "The gradients are those of the magnetic state, whose order, uneven filling of the orbitals or slight distortion can give a site a gradient or an asymmetry that the structure's symmetry forbids. Where it makes a site's atoms differ, the largest is given. An NQR line leaves out the hyperfine field of that order, which would split it.", "The remaining notes are on the crystal's structure and ground state.", "r²SCAN+U can choose the wrong magnetic order, or give one to a crystal that really has none.", "A U can give moments to a compound with one d electron that really has none, as it does the metal SrVO₃, and VO₂, whose ions really pair."], "caution": "Some of these results are doubtful; see the notes after them.", "structure": {"cell": {"a": 3.979, "c": 8.007}, "sites": [["Sr", "2g", 0, 0, 0.2301], ["Ti", "1c", 0.5, 0.5, 0], ["Ta", "1d", 0.5, 0.5, 0.5], ["O", "2e", 0, 0.5, 0.5], ["O", "2f", 0, 0.5, 0], ["O", "2h", 0.5, 0.5, 0.254]], "relaxed_in": "r²SCAN+U (U = 1.4 eV on Ti)", "starting_structure": "a calculated one from the Alexandria database"}, "values": {"sites": {"Sr": {"Vzz_1e21_V_per_m2": 0.62, "asymmetry": 0.0, "isotope": "87Sr", "quadrupole_coupling_size_MHz": 4.55, "highest_NQR_line_MHz": 0.758}, "Ti": {"Vzz_1e21_V_per_m2": 0.35, "asymmetry": 0.0, "Vzz_axis": "along c (towards a neighbouring O)", "isotope": "49Ti", "quadrupole_coupling_size_MHz": 2.12, "highest_NQR_line_MHz": 0.454}, "Ta": {"Vzz_1e21_V_per_m2": -8.12, "asymmetry": 0.0, "isotope": "181Ta", "quadrupole_coupling_size_MHz": 622, "highest_NQR_line_MHz": 133}, "O1": {"Vzz_1e21_V_per_m2": -0.88, "asymmetry": 0.75, "isotope": "17O", "quadrupole_coupling_size_MHz": 0.545, "highest_NQR_line_MHz": 0.15}, "O2": {"Vzz_1e21_V_per_m2": -0.58, "asymmetry": 0.65, "isotope": "17O", "quadrupole_coupling_size_MHz": 0.358, "highest_NQR_line_MHz": 0.1}, "O3": {"Vzz_1e21_V_per_m2": 0.13, "asymmetry": 0.0, "isotope": "17O", "quadrupole_coupling_size_MHz": 0.079, "highest_NQR_line_MHz": 0.024}}}, "ground_state": {"method": "r²SCAN+U", "program": "dft", "energy_above_hull_meV_per_atom": 26, "magnetic_order": "antiferromagnetic"}, "notes_on_the_results": {"notes": ["At Ti, a coarser mesh of k-points changes the gradient by 7%.", "At Sr, Ta, O1, O2 and O3, a coarser mesh of k-points may change the gradient by up to a quarter, or by 0.04 × 10²¹ V/m² where it is small.", "The remaining notes are on the crystal's structure and ground state.", "The crystal lies 26 meV per atom above another structure of this formula, one from Alexandria in space group P-1.", "The electrons with a U may settle in several states, and this is the lowest that a search found in this cell.", "The crystal comes out as a metal with its U, which suits insulators: a U favours moments, and an order of charges or orbitals that would open a gap can be missed."]}, "run_times": {"this_property": ["r²SCAN+U single point with electric field gradients, 2 runs (20 atoms, spin-polarised): 18 s (324 k-points) and 46 s (768 k-points) on 16 vCPUs (Intel Xeon)."]}}